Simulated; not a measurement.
{"formula": "ScRh3", "space_group": "Pm-3m", "property": "optical response and colour of a metal", "method": {"name": "r²SCAN", "program": "dft", "known_error": "In our tests on 21 metals, its reflectance near 633 nm missed the measured one by 4 percentage points in the median, but by 19 to 28 in copper, TiN and AuAl₂, and in an earlier test by 38 in VN."}, "notes": ["The spectrum is that of independent particles, without local fields or spin–orbit coupling. The free electrons' damping isn't calculated, but taken as 0.1 eV. The transitions between bands are smeared by 0.1 eV, and their lifetimes, which would smooth peaks and dips, are left out.", "A reflectance is a flat surface's at normal incidence, and the colour is that of its mirror reflection in daylight. They and ε are means over polarisations. The film is free-standing and has that mean ε, and the sunlight is AM1.5G. The sphere is far smaller than the wavelength, and a value for a range is a mean over photon energy.", "The lowest plasmon is taken as the first energy at which ε₁ rises through zero with an ε₂ under 2, or under 5 if that zero is sharp. The strongest peak of energy loss can lie far higher. Over 8 eV ε₁ often grazes zero, so the plasmon can be many eV wide, and another zero could have counted. Its energy hasn't been tested against measurement."], "values": {"unscreened_plasma_energy_of_free_electrons_eV": 5.98, "lowest_plasmon_eV": 9.65, "interband_onset_eV": null, "reflectance_percent": {"450 nm": 54, "550 nm": 72, "633 nm": 76, "650 nm": 77}, "permittivity_at_633_nm": {"ε1": -22, "ε2": 23}, "interband_ε2": {"0.5 eV": 23, "0.75 eV": 45, "1 eV": 79, "1.25 eV": 79, "1.5 eV": 62, "2 eV": 21, "3 eV": 14, "5 eV": 9.1}, "plasmonic_quality_−ε1/ε2_at_633_nm": 0.96, "colour_CIELAB": {"L*": 88, "a*": -2, "b*": 14, "C*": 14}, "sunlight_absorbed_by_an_opaque_piece_percent": 29, "daylight_through_a_10_nm_film_percent": 21, "absorption_of_a_small_sphere_in_water_um2_per_um3": {"400 to 700 nm": 15, "700 to 1350 nm": 1.9}, "mean_interband_ε2_from_800_to_2500_nm": 61}, "structure": {"cell": {"a": 3.896}, "sites": [["Sc", "1a", 0, 0, 0], ["Rh", "3c", 0, 0.5, 0.5]], "relaxed_in": "r²SCAN", "starting_structure": "a measured one from the Crystallography Open Database"}, "ground_state": {"method": "r²SCAN", "program": "dft", "energy_above_hull_meV_per_atom": 0, "magnetic_order": "none"}, "notes_on_the_results": {"notes": ["The mean ε₁ first rises through zero at 0.66 eV, but with an ε₂ of 37 that is too damped to count as a plasmon. The lowest zero that is sharp, or has little loss, is the plasmon at 9.65 eV.", "Up to 8 eV, the mean ε₂ of the transitions between bands has local peaks of 87 at 1.1 eV and 22 at 3.9 eV. It is already over 1 at 0.3 eV, the lowest energy that is looked at, so no onset is given. A clear window, in which it stays under 1 just above the plasmon, is looked for only where the plasmon lies under 5 eV.", "Between 0.5 and 5 eV, a small sphere of it in water absorbs with its most prominent peak at 3.28 eV, where its cross-section for each volume is 32 μm² per μm³ and ε is −1.6 + 11i. By 5 eV that cross-section has risen further, to 45. The sphere's plasmon needs ε₁ near −3.5 and a small ε₂."]}, "run_times": {"this_property": ["r²SCAN single point with independent-particle optics (4 atoms, 11×11×11 k-mesh, 39 empty bands): 95 s on 4 vCPUs (Intel Xeon)."]}}